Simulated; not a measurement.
{"formula": "Sc2MgHf2", "space_group": "P-3m1", "property": "orbital make-up of the electronic states", "method": {"name": "r²SCAN, with Löwdin's projections of the states", "program": "our DFT code", "known_error": "In our tests on 61 crystals, our DFT code and VASP agreed within 0.05 eV on a centre and 1 point on a share nine times in ten, but another choice of orbitals often changes a share by 10 to 60% of itself, and typically moves a centre by 0.1 eV, or by 0.3 for an early metal's d and 0.7 for a metal's p."}, "notes": ["Our DFT code projects the states on free atoms' orbitals, made orthogonal by Löwdin's method, and our own script averages over energy, so counts and shares are approximate.", "A shell's centre is the mean energy of the middle 80% of its filled states, over all its element's atoms, and its marks are the means around their 10% and 90% points. Its count includes its share of the bonds, so a formally empty shell has one too.", "Energies are from the Fermi level, and states are counted down to −17 eV. A shell may have gaps between its marks, so its centre is a mean and needn't be a level. Weight in a distant band can pull a mark far out, and the centre too.", "Densities of states are of both spins, and are converged to about 5%, except beside narrow peaks and in dips. Those at the Fermi level are averaged over about 0.1 eV, so beside a steep edge they take in its tail.", "The rest of the states lies in shells that aren't named, such as most elements' outer s, or in no orbital, as between the atoms. Most metals' empty p shells aren't projected on, so their neighbours' counts and shares take in part of that weight.", "The d shell of Sc is wide enough to take in part of the neighbours' states, so its weight in the filled states and at the Fermi level can be too high.", "These states are calculated without spin–orbit coupling, which would split Hf 5d."], "caution": "The crystal's structure or ground state is in some doubt; see the notes after the results.", "structure": {"cell": {"a": 3.233, "c": 12.959}, "sites": [["Sc", "2d", "1/3", "2/3", 0.2087], ["Mg", "1a", 0, 0, 0], ["Hf", "2d", "1/3", "2/3", 0.5949]], "relaxed_in": "r²SCAN", "starting_structure": "a calculated one from the Alexandria database"}, "values": {"filled_shells": {"Sc 3d": {"electrons_per_atom": 1.9, "centre_eV": -0.93, "lower_mark_eV": -2.5, "upper_mark_eV": -0.2}, "Hf 5d": {"electrons_per_atom": 3.1, "centre_eV": -1.5, "lower_mark_eV": -3.1, "upper_mark_eV": -0.3}}, "states_at_the_fermi_level_per_eV_per_atom": 0.65, "mean_states_per_eV_per_atom_in_ranges_from_the_fermi_level": {"−1.5 to 0 eV": 1.0, "−0.3 to 0 eV": 1.14, "0 to 0.3 eV": 0.67, "0 to 1.5 eV": 1.13}, "shares_at_the_fermi_level_percent": {"Sc 3d": 44, "Hf 5d": 40, "the rest": 16}, "states_at_the_fermi_level_per_eV_per_atom_of_its_element": {"Sc 3d": 0.71, "Hf 5d": 0.66}}, "ground_state": {"method": "r²SCAN", "program": "our DFT code", "energy_above_hull_meV_per_atom": 32, "magnetic_order": "antiferromagnetic", "kind_of_order_is_decided_in_this_method": false}, "notes_on_the_results": {"notes": ["Within 1.5 eV of the Fermi level the density of states, per eV and atom and averaged over about 0.1 eV, is highest (1.53) at the upper end of that range. Within 1.5 eV of the Fermi level it is lowest (0.39) at −1.10 eV.", "The remaining notes are on the crystal's structure and ground state.", "The magnetic order is undecided, since the lowest states are too close to rank with confidence. DFT often gives a metal weak moments that the real one lacks, so this one's may not be real."]}, "run_times": {"this_property": ["Our DFT code, r²SCAN single point with density of states (5 atoms, 507 k-points, 2,645-point k-mesh for the density of states, spin-polarised): 52 s on 16 vCPUs (AMD EPYC)."]}}